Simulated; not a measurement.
{"material": "LiRh3", "structure_type": "space group Imm2", "space_group": "Imm2 (44)", "method": "Plane-wave PAW DFT, on a perfect, fully ordered crystal. r²SCAN, PBEsol and RPBE each relaxed it at 0 K within its space group, and searched its primitive cell for a lower electronic or magnetic state. Each keeps its own lattice. The main method is r²SCAN, whose lattice and moments any further method takes, with no such search. Spin–orbit coupling is left out unless it's named. The linearised Boltzmann equation was solved with harmonic phonons and their couplings from density-functional perturbation theory. It leaves out thermal expansion, anharmonicity, defects, and scattering by other electrons or by spins. A mean resistivity is that of the mean conductivity. A mean free path is the Fermi surface's ρλ over the resistivity, unless it's weighted by the current.", "lab_check": "This method missed its lab check. At room temperature the main method differed from the measured phonon-limited resistivities of 10 compounds by a factor of 1.6 on average (7 too low). Studies of one compound can differ by 70%. It differed from 16 less certain values, most of which include defects' resistance, by a factor of 1.9 on average (15 too low).", "conventional_cell_by_method": {"r²SCAN": {"a_A": 2.6543, "b_A": 8.5778, "c_A": 4.6497}, "PBEsol": {"a_A": 2.6396, "b_A": 8.5382, "c_A": 4.6247}, "RPBE": {"a_A": 2.6949, "b_A": 8.7137, "c_A": 4.7216}}, "primitive_cell_in_r²SCAN": {"vectors_A": [[-1.3271, 4.2889, 2.3249], [1.3271, -4.2889, 2.3249], [1.3271, 4.2889, -2.3249]], "fractional_sites": [["Li", 0.9998, 0.9998, 0.0], ["Rh", 0.5105, 0.0105, 0.5], ["Rh", 0.561, 0.3165, 0.2445], ["Rh", 0.072, 0.3165, 0.7555]]}, "by_method": {"r²SCAN": {"resistivity_uohm_cm": {"295 K": {"along a": 7.51, "along b": 18.5, "along c": 12.0, "mean": 11.1}, "373 K": {"along a": 9.65, "along b": 23.9, "along c": 15.4, "mean": 14.3}, "673 K": {"along a": 17.5, "along b": 44.4, "along c": 28.0, "mean": 26.0}}, "at_295_K": {"mean_free_path_nm": {"along a": 6.22, "along b": 5.33, "along c": 5.72}, "current_weighted_mean_free_path_nm": {"along a": 6.96, "along b": 5.97, "along c": 6.33}}, "on_the_0_K_Fermi_surface": {"electron_phonon_coupling": 0.41, "transport_coupling": {"along a": 0.47, "along b": 0.421, "along c": 0.438}, "log_mean_phonon_meV": 19.2, "squared_plasma_energy_eV2": {"along a": 66.6, "along b": 25.0, "along c": 39.7}}}, "PBEsol": {"resistivity_uohm_cm": {"295 K": {"along a": 7.66, "along b": 18.4, "along c": 12.2, "mean": 11.2}, "373 K": {"along a": 9.86, "along b": 23.8, "along c": 15.7, "mean": 14.5}, "673 K": {"along a": 18.0, "along b": 44.8, "along c": 28.5, "mean": 26.6}}, "at_295_K": {"mean_free_path_nm": {"along a": 6.16, "along b": 5.07, "along c": 5.79}, "current_weighted_mean_free_path_nm": {"along a": 6.95, "along b": 5.7, "along c": 6.38}}, "on_the_0_K_Fermi_surface": {"electron_phonon_coupling": 0.394, "transport_coupling": {"along a": 0.446, "along b": 0.41, "along c": 0.412}, "log_mean_phonon_meV": 19.6, "squared_plasma_energy_eV2": {"along a": 61.6, "along b": 24.4, "along c": 36.3}}}, "RPBE": {"resistivity_uohm_cm": {"295 K": {"along a": 8.85, "along b": 21.3, "along c": 14.0, "mean": 13.0}, "373 K": {"along a": 11.3, "along b": 27.5, "along c": 17.9, "mean": 16.6}, "673 K": {"along a": 20.6, "along b": 51.7, "along c": 32.5, "mean": 30.4}}, "at_295_K": {"mean_free_path_nm": {"along a": 5.5, "along b": 4.62, "along c": 5.13}, "current_weighted_mean_free_path_nm": {"along a": 6.17, "along b": 5.19, "along c": 5.66}}, "on_the_0_K_Fermi_surface": {"electron_phonon_coupling": 0.412, "transport_coupling": {"along a": 0.48, "along b": 0.43, "along c": 0.44}, "log_mean_phonon_meV": 18.0, "squared_plasma_energy_eV2": {"along a": 56.3, "along b": 21.8, "along c": 33.5}}}, "r²SCAN with spin–orbit coupling": {"resistivity_uohm_cm": {"295 K": {"along a": 7.65, "along b": 19.6, "along c": 12.6, "mean": 11.5}, "373 K": {"along a": 9.84, "along b": 25.3, "along c": 16.2, "mean": 14.8}, "673 K": {"along a": 18.0, "along b": 47.3, "along c": 29.5, "mean": 27.1}}, "at_295_K": {"mean_free_path_nm": {"along a": 6.14, "along b": 5.2, "along c": 5.64}, "current_weighted_mean_free_path_nm": {"along a": 6.84, "along b": 5.82, "along c": 6.25}}, "on_the_0_K_Fermi_surface": {"electron_phonon_coupling": 0.413, "transport_coupling": {"along a": 0.475, "along b": 0.429, "along c": 0.441}, "log_mean_phonon_meV": 19.2, "squared_plasma_energy_eV2": {"along a": 65.0, "along b": 23.6, "along c": 37.7}}}}, "mean_resistivity_at_295_K": {"range_across_methods_as_percent_of_their_mean": 16.0, "over_copper's_in_the_same_functional": {"r²SCAN": 6.69, "PBEsol": 6.93, "RPBE": 6.95, "r²SCAN with spin–orbit coupling": 6.93}}, "convergence_in_r²SCAN_at_295_K": {"meshes": {"electrons": [25, 25, 25], "phonons": [5, 5, 5], "scattering": [24, 24, 24]}, "compared_with": "only a scattering mesh of half the divisions", "largest_change_of_the_resistivity_along_an_axis_percent": 0.6}, "run_times": ["relaxation of the crystal, with no result as it ran out of memory, 3 runs: 331 to 917 s each on 32 vCPUs (AMD EPYC, Intel Xeon).", "r²SCAN relaxation of the crystal, with a search for lower electronic states, in the DFT code (4 atoms): 99 s on one H100.", "PBEsol relaxation of the crystal, with a search for lower electronic states, in the DFT code (4 atoms): 58 s on one H100.", "RPBE relaxation of the crystal, with a search for lower electronic states, in the DFT code (4 atoms): 67 s on one H100.", "r²SCAN phonons and phonon-limited resistivity, in the DFT code, 2 runs (4 atoms): 419 to 449 s each on one H100.", "PBEsol phonons and phonon-limited resistivity, in the DFT code, 2 runs (4 atoms): 172 to 216 s each on one H100.", "RPBE phonons and phonon-limited resistivity, in the DFT code (4 atoms): 2,134 s on 32 vCPUs (Intel Xeon).", "phonons and phonon-limited resistivity in the DFT code, with no result as it passed its time limit: 43,204 s on 32 vCPUs (Intel Xeon).", "r²SCAN with spin–orbit coupling phonons and phonon-limited resistivity, in the DFT code, 2 runs (4 atoms): 2,262 to 2,880 s each on one H100.", "RPBE phonons and phonon-limited resistivity, in the DFT code (4 atoms): 212 s on one H100."]}